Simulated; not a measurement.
{"formula": "LiTaO3", "space_group": "Pnma", "property": "relaxed structure and formation energy", "method": {"name": "r²SCAN", "program": "dft", "known_error": "On oxides and halides in our tests, it missed measured formation enthalpies by 0.07 eV per atom and volumes by 1% on average. Its competing phases and elements may have used one too. Put on one zero, their energies agreed within 0.13 meV per atom in nine of ten, but about one magnetic run in fifty ended in another state."}, "notes": ["A learned potential took the relaxation's first steps, and DFT finished it. No distortion of lower symmetry was looked for, except any that an order of spins or orbitals brings, so the crystal may be unstable against one.", "The values with spin–orbit coupling rest on a further run, with no atom moved. All the others leave it out.", "The hull is built from a list of measured and predicted phases of these elements, in the same method. Most of those were relaxed by a learned potential and then loosely by DFT, which in a few left the potential's cell as it was.", "In our tests the cohesive energies of 22 transition metals missed by 0.4 eV per atom on average, and a compound carries its elements' errors in proportion.", "A label such as O1 counts that element's sites, in the structure's order.", "The formation energy is relative to bcc Li, bcc Ta and O₂ molecules.", "The relaxed crystal is itself among the listed phases, one from the Materials Project.", "In a wide-gap oxide of Ti, V, Nb, Ta, Mo or W, the gap in r²SCAN is typically 0 to 15% below the measured edge of absorption, by our tests."], "structure": {"cell": {"a": 5.076, "b": 8.499, "c": 4.702}, "sites": [["Li", "4a", 0, 0, 0], ["Ta", "4c", 0.0564, 0.25, 0.4431], ["O", "4c", 0.3917, 0.25, 0.6924], ["O", "8d", 0.2022, 0.6023, 0.7068]], "relaxed_in": "r²SCAN", "before_relaxation": {"source": "a calculated one from the Materials Project", "space_group": "Pnma", "cell": {"a": 5.117, "b": 8.835, "c": 4.75}, "sites": [["Li", "4a", 0, 0, 0], ["Ta", "4c", 0.0511, 0.25, 0.4418], ["O", "4c", 0.3797, 0.25, 0.6985], ["O", "8d", 0.2068, 0.6059, 0.711]]}}, "values": {"formation_energy_eV_per_atom": -2.835, "energy_above_hull_meV_per_atom": 111, "cohesive_energy_eV_per_atom": 6.45, "band_gap_eV": 3.18, "gap_is_direct": true, "least_direct_gap_eV": 3.18, "density_g_per_cm3": 7.72, "volume_Å3_per_atom": 10.14, "magnetic_order": "none", "formation_energy_with_spin_orbit_eV_per_atom": -2.831, "band_gap_with_spin_orbit_eV": 3.18, "least_direct_gap_with_spin_orbit_eV": 3.18, "dimensions_of_bonding": 3, "is_polar": false, "nearest_neighbours_Å": {"Ta–O": 1.91, "Li–O": 1.93}, "neighbours": {"Li": "6 O (2 at 1.93, 2 at 2.00 and 2 at 2.37 Å) [LiO₆ octahedron, uneven bonds, angles 75 to 105°]", "Ta": "6 O at 1.91 to 2.08 Å [TaO₆ trigonal prism]", "O1": "2 Ta at 1.91 and 2.07 Å (151° apart) and 2 Li at 2.37 Å", "O2": "2 Li at 1.93 and 2.00 Å and 2 Ta at 1.95 and 2.08 Å"}, "shortest_distances_of_other_pairs_Å": {"Li–Ta": 2.99, "Ta–Ta": 3.12, "Li–Li": 3.46}, "lowest_mixture_of_other_formulas": [{"formula": "LiTa3O8", "space_group": "C2/c", "share_of_atoms": 0.6, "formation_energy_eV_per_atom": -3.04, "structure_is_from": "the Materials Project"}, {"formula": "Li3TaO4", "space_group": "C2/c", "share_of_atoms": 0.4, "formation_energy_eV_per_atom": -2.71, "structure_is_from": "the Materials Project"}], "energy_above_that_mixture_meV_per_atom": 73}, "measured": ["Measured on LiTaO3 (R3c): band gap 4.53 eV (powder, diffuse reflectance).", "Measured on LiTaO3 (R3c): band gap 4.7 eV.", "Measured on LiTaO3 (trigonal, R3c): density 7.454 g/cm³ (298 K, X-ray density).", "Measured on LiTaO3 (trigonal, R3c): density 7.45 g/cm³ (single crystal, 298 K).", "Measured on LiTaO3 (hexagonal, R3c): formation enthalpy -1419.2 kJ/mol (298 K).", "Measured on LiTaO3 (hexagonal, R3c): formation enthalpy -1419.2 kJ/mol, or -2.9418 eV/atom (298 K).", "Measured on LiTaO3 (rhombohedral, R3c): formation enthalpy -1416 kJ/mol (powder, 298 K, oxide melt solution calorimetry with thermochemical cycle).", "Measured on LiTaO3 (R3c): smallest direct gap 4.9 eV (298 K).", "Measured on LiTaO3 (R3c): volume 10.57 Å³/atom (293 K, diffraction).", "Measured on LiTaO3 (R3c): volume 10.56 Å³/atom (diffraction)."], "notes_on_the_results": {"notes": ["Through its 6 O, Li shares edges with 4 Ta, and corners with 6 Li (Li–O–Li 124 to 127°) and 4 Ta. Through its 6 O, Ta shares edges with 4 Li and 2 Ta, and corners with 4 Li and 2 Ta (Ta–O–Ta 151°).", "The crystal lies 111 meV per atom above another structure of this formula, a measured one (COD 2101846) in space group R3c. That structure has a formation energy of −2.946 eV per atom and 10.5 Å³ per atom, and is listed with 10 atoms in its primitive cell. On its own mesh of k-points, that structure's gap is 4.4 eV in r²SCAN.", "No moments survive from a start with parallel spins.", "The band gap is direct, at Γ."]}, "run_times": {"relaxation_and_ground_state": ["r²SCAN single point, 3 runs (20 atoms): from 7 s (36 k-points) to 10 s (192 k-points) on 4 vCPUs (AMD EPYC), summing to 25 s.", "r²SCAN relaxation (20 atoms, 48 k-points, 8 steps): 10 s on 4 vCPUs (AMD EPYC).", "r²SCAN single point with band energies (20 atoms, 48 k-points, bands at 80 k-points): 4 s on 16 vCPUs (AMD EPYC).", "r²SCAN single point with band energies (20 atoms, 48 k-points, bands at 4 k-points): 9 s on 4 vCPUs (AMD EPYC).", "r²SCAN+SOC single point with band energies (20 atoms, 36 k-points, bands at 12 k-points): 21 s on 16 vCPUs (Intel Xeon).", "Together these used 9.6 vCPU-minutes."]}}